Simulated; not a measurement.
{"formula": "Cs", "space_group": "Im-3m", "property": "a first look at the mean thermal expansion and, from orthorhombic up, each axis's", "method": {"name": "quasi-harmonic phonons in a learned potential, starting from the crystal as relaxed in r²SCAN", "program": "the learned potential PET-MAD", "settings": {"potential": "PET-MAD"}, "run_in": "PET-MAD", "in_general": "The potential, not DFT, relaxes the crystal, whose phonons are calculated with it pulled and pushed. Grüneisen's relation gives the expansion, at the volume of 0 K. A potential's phonons can change erratically with strain. Which axis expands most is often wrong. The potential gives the forces and stresses. Our own scripts relax the crystal and take its compliance and force constants by finite differences, phonopy interpolates those, and the scripts sum over the modes."}, "values": {"mean_linear_thermal_expansion_at_300_K_by_a_learned_potential_in_10⁻⁶/K": null, "mean_linear_thermal_expansion_from_300_to_1000_K_by_a_learned_potential_in_10⁻⁶/K": null, "mean_Grüneisen_parameter_at_300_K_by_a_learned_potential": null, "thermal_pressure_coefficient_at_300_K_by_a_learned_potential_in_MPa/K": null, "Reuss_bulk_modulus_at_300_K_by_a_learned_potential_in_GPa": null, "heat_capacity_at_constant_pressure_at_300_K_by_a_learned_potential_in_J/(K·mol_of_atoms)": null, "thermal_expansion_along_a_at_300_K_by_a_learned_potential_in_10⁻⁶/K": null, "thermal_expansion_along_b_at_300_K_by_a_learned_potential_in_10⁻⁶/K": null, "thermal_expansion_along_c_at_300_K_by_a_learned_potential_in_10⁻⁶/K": null}, "structure": {"cell": {"a": 6.276}, "sites": [["Cs", "2a", 0, 0, 0]], "relaxed_in": "r²SCAN", "starting_structure": "a measured one from the Crystallography Open Database"}, "notes_on_the_results": {"notes": ["Thermal expansion, quasi-harmonic to first order, in the learned potential PET-MAD, which learned r²SCAN. The potential itself relaxed the crystal, to 117.56 Å³ per atom, and every value here is for that structure, which DFT didn't relax. The expansion isn't settled, since some modes change so steeply with strain that the approximation fails by 300 K, as it does near a soft mode or in a very anharmonic crystal. Taken at face value it gives a mean linear coefficient of −69.4 × 10⁻⁶/K. The numbers that follow may be far off, and aren't counted as results. The phonons are on a dense mesh, with the crystal pulled and pushed a little. It leaves out electrons, spins, defects, melting and other changes of phase, and any anharmonicity beyond the modes' shift with strain.", "At 300 K the mean linear coefficient is −69.4 × 10⁻⁶/K. The mean coefficient is −68.7 at 100 K and −69.3 at 200 K. By 400 K its mean length has changed by over 1.7%, beyond which this first-order theory isn't trusted. At face value, and if the crystal stays solid, it gives an average of −69.5 from 300 to 1000 K, which isn't counted as a result. The modes and the stiffness are kept as at 0 K, so a real crystal's coefficient usually rises further when hot.", "At 300 K the coefficient is the mean Grüneisen parameter, −1.00, times the heat capacity, 0.35 J/(K cm³), over three times the bulk modulus, 1.7 GPa by Reuss's bound, all at the volume that zero-point motion gives at 0 K. The first two multiply to the thermal pressure coefficient, by which the pressure rises at fixed volume: −0.35 MPa/K.", "The lowest third of the modes, at 16 cm⁻¹ on average, have a Grüneisen parameter of −0.41, and add −9.6 × 10⁻⁶/K to the mean coefficient. For the middle third (23 cm⁻¹) those are −1.76 and −40.5, and for the highest (34 cm⁻¹) −0.84 and −19.3.", "Modes with a negative Grüneisen parameter, which stiffen as the crystal swells, take 94.0 × 10⁻⁶/K from the mean coefficient, which is more than the rest adds. They lie at 24 cm⁻¹ on average.", "Zero-point motion changes the static crystal's volume by −0.38%, and warming to 300 K by a further −5.71%. That takes the bulk modulus from the static crystal's 1.7 GPa to 1.8. The heat capacity at 300 K is 24.9 J/(K·mol of atoms) at constant volume, and 26.5 at constant pressure."]}, "run_times": {"this_calculation": ["The learned potential PET-MAD, relaxation (1 atom): 11 s on 4 vCPUs (AMD EPYC).", "The learned potential PET-MAD, relaxation, and quasi-harmonic phonons in supercells (1-atom unit cell): 13 s on 4 vCPUs (AMD EPYC).", "Together these used 96 vCPU-seconds."]}}